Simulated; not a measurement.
{"formula": "Ta5B2P", "space_group": "I4/mcm", "property": "surface energy and work function", "of": {"face": "(1 0 1)", "terminations": ["Ta, with P at 0.31 Å beneath it as cut", "B, with Ta at 0.50 Å beneath it as cut"]}, "method": {"name": "r²SCAN on a slab", "program": "dft", "known_error": "In our r²SCAN tests, work functions were 0.2 eV too low on average and up to 0.7 (37 faces of 16 crystals), and five elements' mean surface energies within 21% of measurement; compounds' are untested."}, "notes": ["The surface stress is rough: in our test on one face of a metal, it went from 0.8 to 1.9 N/m with the mesh and the thickness.", "The slab's two sides differ, so its energy and stress are their means, and any pair of numbers is in the order of the terminations.", "The slab is bare and stoichiometric. A learned potential (PET-OMat) chose its cut and starting positions, from which r²SCAN relaxed it, with its middle held. A reconstruction may have been missed, and no other thickness was tried.", "The values leave out spin–orbit coupling."], "values": {"mean_surface_energy_J_per_m2": 3.35, "work_function_eV": [3.52, 4.27], "mean_tensile_surface_stress_averaged_over_directions_N_per_m": 3.2, "outer_atoms_move_out_from_slab_middle_A": [{"Ta": -0.16}, {"B": -0.2}]}, "structure": {"cell": {"a": 6.167, "c": 11.47}, "sites": [["Ta", "4c", 0, 0, 0], ["Ta", "16l", 0.1669, 0.6669, 0.1411], ["B", "8h", 0.3827, 0.8827, 0], ["P", "4a", 0, 0, 0.25]], "relaxed_in": "r²SCAN", "starting_structure": "a calculated one from the Alexandria database", "slab": {"atoms": 32, "thickness_A": 10.9, "surface_cell": {"a": 6.17, "b": 7.2, "gamma": 115.3}}}, "ground_state": {"method": "r²SCAN", "program": "dft", "energy_above_hull_meV_per_atom": 0, "magnetic_order": "none"}, "notes_on_the_results": {"notes": ["The cut breaks 37.4 Ta–Ta (2.81 to 3.25 Å), 17.4 Ta–B (2.41 to 2.48 Å) and 12.5 Ta–P (2.62 to 2.87 Å) bonds per nm², for the two new faces together.", "Another cut of this face gives 3.33 J/m², as the mean of its two sides.", "Another cut of this face gives 3.32 J/m²."]}, "run_times": {"this_property": ["The learned potential PET-OMat, first guess at the structure, which DFT may not use (16 atoms): 9 s on 4 vCPUs (Intel Xeon).", "The learned potential PET-OMat, screening and relaxations of candidate slabs, 3 runs (at most 112 atoms): from 66 s (1 face) to 3.5 min (13 faces) on 16 vCPUs (AMD EPYC), summing to 5.7 min.", "r²SCAN relaxation in a fixed cell, 7 runs (cell with vacuum): from 31 s (48 atoms, 25 k-points, 6 steps) to 4.5 min (64 atoms, 18 k-points, 7 steps) on 16 vCPUs, summing to 14 min.", "r²SCAN single point, 13 runs: from 14 s (32 atoms, 81 k-points, cell with vacuum) to 4.8 min (64 atoms, 45 k-points, cell with vacuum) on 16 vCPUs, summing to 19 min.", "Together these used 10 vCPU-hours.", "These runs were for 7 cuts of its faces together."]}}